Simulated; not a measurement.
{"fragment": "RhO(cod)", "formula": "RhC8H12O", "abbreviations": {"cod": "1,5-cyclooctadiene, C8H12"}, "face": "Rh(211)", "about": "Part of a network of reactions for the thermal atomic layer deposition of Rh on itself. The slab was cut from the crystal at rev-vdW-DF2's lattice (a = 3.811 Å), and is 8.4 Å thick, with its lowest 50% of atoms held. It has (111) terraces three atoms wide, between (100) steps. In rev-vdW-DF2's tests of this slab with Cl, CO and an adatom, a finer k-mesh than the energies' moved an energy of adsorption by up to 0.02 eV (1.3%), a wider cell (where the site was the same) by 0.006 eV (0.4%), and more held layers by 0.03 eV (1.7%), where the percentages are of those energies' mean size. The clean slab has no moment in rev-vdW-DF2, but r²SCAN+rVV10 has a magnetic state that is 2 meV an atom lower, which isn't used.", "method": "Plane-wave PAW DFT. rev-vdW-DF2 made the structures and vibrations, from starts that learned potentials proposed, and r²SCAN+rVV10, optB88-vdW and RPBE are single points on those structures. optB88-vdW is close kin to rev-vdW-DF2, so their agreement shows little, and RPBE has no dispersion, so it binds large fragments too weakly. A star marks what is adsorbed. Each fragment is alone in its cell on a clean face, where a film that grows is crowded and rough. Energies are electronic, with no zero-point energy unless they say so. The slab is Rh120, with its lowest 60 atoms held, in a cell of 1.78 nm² by 27.5 Å, with a dipole correction. Its k-mesh is 2×2 shifted for structures and 2×2 shifted for energies, which are extrapolated from a Gaussian smearing of 0.2 eV. Each energy had a search for lower electronic states. rev-vdW-DF2's also tested for a magnet, and the other methods have spin only where it found one. Free molecules and solids were relaxed in rev-vdW-DF2 too, in cells and meshes of their own, and each method has one cutoff for them and the slab. Atoms count as bonded within 1.22 times the sum of their covalent radii plus 0.1 Å, and hollows of different stacking aren't told apart. Wavenumbers are with the slab held still, so by the reduced mass the stretch of a bond to one of its atoms is too low, by up to about half where that atom is much the lighter.", "search": "The learned potential PET-MAD relaxed 112 starts, which were made by docking it at random sites. It then tried 96 changes to the lowest. Another learned potential relaxed 144 more starts. DFT relaxed 4 of the proposed structures.", "known_errors": ["Against 9 binding energies of H, O and small molecules on Ru, Rh and Ir, derived from measurements, the mean absolute error was 0.33 eV (29% of the mean size) in rev-vdW-DF2, 0.49 (43%) in r²SCAN+rVV10, 0.33 (29%) in optB88-vdW and 0.29 (25%) in RPBE. In rev-vdW-DF2, all of them were too strong. RPBE's error is mostly that of NH₃ and two alkanes, which it binds too weakly or not at all. In rev-vdW-DF2, 7 differences between them of over 0.2 eV (0.61 on average) were 25% off, and 100% had the right sign. So rev-vdW-DF2 missed our pass mark (0.2 eV and 25%, with differences under 50% off and 85% right in sign). Trends between faces are barely tested. No measured case had a halogen, a precursor or a large ligand, or was on Mo or a compound.", "In all 26 whole reactions that were checked against tabulated enthalpies (of metal halides, carbonyls and RuO₄), all four methods put the way from the gaseous precursor to the film too far uphill, by a mean 1.6 to 1.9 eV a molecule (47% to 57% of the mean size). Their spread doesn't show this error, and how it's shared among the steps is unknown.", "A random 75 early fragments were searched again, about three times as hard and from another seed. In rev-vdW-DF2 that found a state over 0.1 eV lower (3% of a mean formation energy) in 6 of them, by at most 0.8 eV. The larger ones among them had had about 50 to 65 starts on PET-MAD, where later ones have 112."], "first_starts_that_became_something_else_on_PET-MAD": {"Rh(cod)* + O*": 10, "RhO([CH]1[CH2][CH2][CH]2[CH][CH2][CH2][CH]12)*": 5, "RhO(cyclo[CCH2CH2CHCHCH2CH2CH])* + H*": 2, "Rh(cyclo[CH2CH2CHCHCH2CH2CHOCH])*": 1, "others": 3}, "formation_energy_eV": {"reaction": "Rh(solid) + 8 CH4(g) + H2O(g) → RhO(cod)* + 11 H2(g)", "rev-vdW-DF2": 6.17, "r²SCAN+rVV10": 6.78, "optB88-vdW": 6.04, "RPBE": 9.37, "range": "3.33 eV, 47% of their mean size (0.74 eV without RPBE)", "signs": "agree"}, "in_rev-vdW-DF2": {"bonded": "Rh to 5 Rh; O to 2 Rh", "bonds_to_the_slab_Å": {"Rh1–Rh(s)": [2.72, 2.78, 2.78, 2.88, 2.9], "O22–Rh(s)": [1.95, 1.95]}, "own_bonds_Å": {"Rh1–C2": 2.17, "Rh1–C4": 2.2, "C2–C4": 1.41, "C4–C6": 1.52, "C6–C9": 1.54, "Rh1–C12": 2.21, "C9–C12": 1.51, "Rh1–C14": 2.19, "C12–C14": 1.4, "C14–C16": 1.52, "C2–C19": 1.51, "C16–C19": 1.54, "Rh1–O22": 2.13}, "bader_charge_e": -0.29, "bader_charges_e": {"Rh1": 0.41, "C2": -0.07, "C4": -0.08, "C6": 0.05, "C9": 0.04, "C12": -0.07, "C14": -0.07, "C16": 0.05, "C19": 0.06, "O22": -0.78}, "work_function_eV": {"clean": 5.14, "with_it": 4.5}, "d_band_centre_of_the_bonded_atoms_when_clean_eV": -1.76, "largest_move_of_a_slab_atom_Å": 0.1, "wavenumbers_cm-1": "41 68 76 88 107 115 176 196 236 242 291 302 338 349 401 413 451 479 493 537 657 671 758 773 802 814 833 847 867 937 948 958 973 1001 1044 1075 1135 1154 1164 1192 1212 1220 1262 1283 1297 1323 1337 1344 1367 1414 1423 1451 1456 1467 2705 2860 2898 2905 2907 2911 2948 2954 2981 2988 2999 3020", "poses_and_their_eV_above_it_on_the_structures_mesh": [["Rh to 5 Rh; O to 2 Rh", 0.0], ["Rh to 5 Rh; C to 1 Rh; C to 2 Rh; H to 1 Rh; O to 1 Rh", 0.2], ["Rh to 5 Rh; C to 2 Rh; H to 1 Rh; O to 2 Rh", 0.38], ["Rh to 4 Rh; C to 1 Rh; O to 2 Rh", 0.41]], "structure_Å": "Rh1 0.00 0.00 1.06; C2 -0.31 1.48 2.63; H3 -1.00 2.22 2.20; C4 1.03 1.57 2.21; H5 1.25 2.41 1.53; C6 2.23 1.07 3.00; H7 3.10 1.70 2.75; H8 2.04 1.23 4.08; C9 2.59 -0.40 2.73; H10 3.01 -0.89 3.63; H11 3.41 -0.43 1.97; C12 1.45 -1.22 2.19; H13 1.74 -2.07 1.54; C14 0.19 -1.30 2.81; H15 -0.44 -2.16 2.55; C16 -0.14 -0.58 4.11; H17 0.78 -0.47 4.70; H18 -0.81 -1.22 4.70; C19 -0.81 0.78 3.87; H20 -1.89 0.64 3.75; H21 -0.67 1.44 4.74; O22 -2.06 -0.41 1.43; Rh(s) -0.35 1.32 -1.36; Rh(s) 0.19 -1.33 -1.38; Rh(s) 2.05 0.43 -0.68; Rh(s) -2.58 0.91 0.09; Rh(s) -2.01 -1.82 0.09"}, "run_times": ["a search for a fragment's poses with the learned potential PET-MAD (142 atoms): 1,507 s on 16 vCPUs (AMD EPYC).", "relaxations with a learned potential, and not DFT (142 atoms): 37 s on one shared H100.", "rev-vdW-DF2 relaxation of a slab, 5 runs (120 to 142 atoms): 124 to 1,264 s each on 16 vCPUs (AMD EPYC, Intel Xeon).", "rev-vdW-DF2 single point on a slab, with a search for lower electronic states, 3 runs (120 to 142 atoms): 92 to 717 s each on 16 vCPUs (AMD EPYC).", "r²SCAN+rVV10 single point on a slab, with a search for lower electronic states, 2 runs (120 to 142 atoms): 231 to 1,191 s each on 16 vCPUs (AMD EPYC, Intel Xeon).", "optB88-vdW single point on a slab, with a search for lower electronic states, 2 runs (120 to 142 atoms): 150 to 305 s each on 16 vCPUs (AMD EPYC, Intel Xeon).", "RPBE single point on a slab, with a search for lower electronic states, 2 runs (120 to 142 atoms): 76 to 84 s each on 16 vCPUs (AMD EPYC).", "rev-vdW-DF2 force constants of an adsorbate by finite differences in the DFT code, 4 runs (142 atoms): 1,843 to 5,407 s each on 16 vCPUs (AMD EPYC, Intel Xeon)."]}